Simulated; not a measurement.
{"formula": "Rh8InSb2", "space_group": "Immm", "property": "plasma frequency and Fermi velocity", "method": {"name": "r²SCAN", "program": "The DFT code and BoltzTraP2 26.3.1", "known_error": "In our tests on 28 metals, its plasma frequencies missed the measured ones by 13% in the median and were mostly too high, most of all in the magnets Fe and FeSn, at 1.7 and 2.6 times the measured."}, "notes": ["BoltzTraP2 interpolated the bands from 1319 irreducible k-points. The sums over the Fermi surface are at 300 K, without spin–orbit coupling. The plasma frequency is Drude's, unscreened. All electrons are taken to have one mean free path λ, which isn't calculated. Correlations that make electrons heavier are left out."], "structure": {"cell": {"a": 4.04, "b": 7.247, "c": 12.052}, "sites": [["Rh", "4g", 0, 0.2643, 0], ["Rh", "4i", 0, 0, 0.1598], ["Rh", "8l", 0, 0.2457, 0.3307], ["In", "2b", 0, 0.5, 0.5], ["Sb", "4j", 0.5, 0, 0.3319]], "relaxed_in": "r²SCAN", "starting_structure": "a calculated one from the Alexandria database"}, "values": {"plasma_frequency_eV": 2.37, "rms_fermi_velocity_1e5_m_per_s": 2.14, "resistivity_times_mean_free_path_1e-16_ohm_m2": 21.4, "lowest_plasma_frequency_eV": 2.22, "highest_plasma_frequency_eV": 2.63, "resistivity_times_mean_free_path_along_best_axis_1e-16_ohm_m2": 18.3, "resistivity_times_mean_free_path_along_worst_axis_1e-16_ohm_m2": 24.1}, "ground_state": {"method": "r²SCAN", "program": "dft", "energy_above_hull_meV_per_atom": 82, "magnetic_order": "none"}, "notes_on_the_results": {"notes": ["The plasma frequency is 2.63 eV along b, 2.25 along c and 2.22 along a, with a root mean square of 2.37. On their own k-mesh, these sums have 0.75 states per eV and atom at the Fermi level.", "The resistivity times λ is 18.3 × 10⁻¹⁶ Ω m² along b, 22.8 along a and 24.1 along c, with a harmonic mean of 21.4."]}, "run_times": {"this_property": ["r²SCAN single point with band energies, 8 runs (11 atoms, 240 k-points): from 5 s (bands at 93 k-points) to 46 s (bands at 659 k-points) on 16 vCPUs, summing to 3.1 min.", "BoltzTraP2, band interpolation and Boltzmann transport, 4 runs (11 atoms, 9 bands): from 4 s (93 irreducible k-points) to 9 s (1,319 irreducible k-points) on 4 vCPUs (AMD EPYC), summing to 23 s.", "Together these used 51 vCPU-minutes."]}}